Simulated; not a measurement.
{"formula": "Ca2PdGa7", "space_group": "P-4m2", "property": "Bader charges", "method": {"name": "r²SCAN, with Bader's analysis of the density", "program": "our DFT code", "known_error": "In our tests on over 100 crystals, our DFT code's and VASP's mean charges of an element differed by 0.01 e in the median, and by about 0.3 e at most, in perchlorates, where our DFT code's match a calculation with all the electrons."}, "notes": ["Sites are numbered by element in the order of the structure's list, and are given only where an element's atoms differ by 0.05 e or more.", "A Bader charge is not an oxidation state: in a salt it's usually smaller, and in an alloy it also counts how the atoms share the space.", "Our own script averages the atoms' charges, and gives any maximum of the density on a bond between two like atoms of a non-metal or metalloid to those atoms.", "Electrons between the atoms, as in an electride, count as an atom's unless the density has a maximum there."], "structure": {"cell": {"a": 4.217, "c": 10.858}, "sites": [["Ca", "2g", 0, 0.5, 0.2426], ["Pd", "1a", 0, 0, 0], ["Ga", "1b", 0.5, 0.5, 0], ["Ga", "1c", 0.5, 0.5, 0.5], ["Ga", "1d", 0, 0, 0.5], ["Ga", "2g", 0, 0.5, 0.6399], ["Ga", "2g", 0, 0.5, 0.868]], "relaxed_in": "r²SCAN", "starting_structure": "a calculated one from the Alexandria database"}, "values": {"mean_charges_e": {"Ca": 1.4, "Pd": -0.85, "Ga": -0.28}, "charges_of_unlike_sites_e": {"Ga1": -0.09, "Ga2": -0.18, "Ga3": -0.19, "Ga4": -0.51, "Ga5": -0.24}, "mean_basin_volumes_Å3": {"Ca": 14.5, "Pd": 22.5, "Ga": 20.2}}, "ground_state": {"method": "r²SCAN", "program": "our DFT code", "energy_above_hull_meV_per_atom": 18, "magnetic_order": "none"}, "run_times": {"this_property": ["Our DFT code, r²SCAN single point with Bader charges (10 atoms, 432 k-points): 36 s on 4 vCPUs (AMD EPYC)."]}}